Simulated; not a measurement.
{"formula": "Rb3Ca2F7", "space_group": "I4/mmm", "property": "orbital make-up of the electronic states", "method": {"name": "r²SCAN, with Löwdin's projections of the states", "program": "our DFT code", "known_error": "In our tests on 61 crystals, our DFT code and VASP agreed within 0.05 eV on a centre and 1 point on a share nine times in ten, but another choice of orbitals often changes a share by 10 to 60% of itself, and typically moves a centre by 0.1 eV, or by 0.3 for an early metal's d and 0.7 for a metal's p."}, "notes": ["Our DFT code projects the states on free atoms' orbitals, made orthogonal by Löwdin's method, and our own script averages over energy, so counts and shares are approximate.", "A shell's centre is the mean energy of the middle 80% of its filled states, over all its element's atoms, and its marks are the means around their 10% and 90% points. Its count includes its share of the bonds, so a formally empty shell has one too.", "What a shell has below the lowest energy that is counted, as in the 2s bands of N, O and F, is left out, so its count can be short.", "Energies are from the valence-band top, and states are counted down to −12 eV, or −17 for Rb 4p. A shell may have gaps between its marks, so its centre is a mean and needn't be a level. Weight in a distant band can pull a mark far out, and the centre too.", "The shares of the highest filled and the lowest empty state are means over any states that are degenerate with them. Those within 0.3 eV can differ, since a flatter band nearby can outweigh that state.", "The empty d shell of Ca is projected on for the shares, and not for the counts.", "The d shell of Ca is wide enough to take in part of the neighbours' states, so its weight in the filled states can be too high.", "These states are calculated without spin–orbit coupling, which would split Rb 4p.", "The remaining notes are on the crystal's structure and ground state.", "The gap of a halide in r²SCAN is typically 25 to 35% too narrow, by our tests."], "caution": "Some of these results are doubtful; see the notes after them.", "values": {"filled_shells": {"Rb 4p": {"electrons_per_atom": 6.0, "centre_eV": -7.21, "lower_mark_eV": -7.3, "upper_mark_eV": -7.1}, "F 2p": {"electrons_per_atom": 5.8, "centre_eV": -0.75, "lower_mark_eV": -1.5, "upper_mark_eV": -0.1}}, "shares_within_0.3_eV_of_the_valence_band_top_percent": {"F 2p": 97, "Ca 3d": 1, "the rest": 2}, "shares_within_0.3_eV_of_the_conduction_band_bottom_percent": {"F 2p": 2, "the rest": 98}, "shares_of_the_highest_filled_state_percent": {"F 2p": 99, "the rest": 1}, "shares_of_the_lowest_empty_state_percent": {"the rest": 99}}, "structure": {"cell": {"a": 4.437, "c": 22.869}, "sites": [["Rb", "2a", 0, 0, 0], ["Rb", "4e", 0, 0, 0.186], ["Ca", "4e", 0, 0, 0.4021], ["F", "2b", 0, 0, 0.5], ["F", "4e", 0, 0, 0.3048], ["F", "8g", 0, 0.5, 0.0963]], "relaxed_in": "r²SCAN", "starting_structure": "a calculated one, made by putting other elements into a structure from the Materials Project or the Crystallography Open Database and relaxing it with the learned potential PET-OMat"}, "ground_state": {"method": "r²SCAN", "program": "our DFT code", "energy_above_hull_meV_per_atom": 4, "magnetic_order": "none"}, "notes_on_the_results": {"notes": ["The highest energy at which Rb 4p holds most of the states is −7.00 eV, and the next band begins 5.05 eV above that.", "The rest of the states lies in shells that aren't named, such as most elements' outer s, or in no orbital, as between the atoms. At the conduction-band bottom it is so large that the named shells are a poor description. Most metals' empty p shells aren't projected on, so their neighbours' counts and shares take in part of that weight."]}, "run_times": {"this_property": ["Our DFT code, r²SCAN single point with density of states, 2 runs (12 atoms, 6×6×6 k-mesh, 13×13×13 k-mesh for the density of states): 26 to 27 s each on 16 vCPUs (Intel Xeon).", "Of these, the runs added for the analysis of the shells (methods run: r²SCAN) used 6.9 vCPU-minutes.", "Of these, the runs added for the analysis of the band edges (methods run: r²SCAN) used 7.2 vCPU-minutes.", "A calculation may also rest on runs that weren't added for it."]}}